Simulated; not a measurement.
{"formula": "Pd2AgCd3", "space_group": "P4/mmm", "property": "electric field gradients and quadrupole couplings", "method": {"name": "r²SCAN", "program": "our DFT code", "known_error": "In our tests on 74 crystals, 83 quadrupole couplings of various elements lay typically 10% from the measured ones, and within 25% four times in five, though small ones can be far off."}, "notes": ["The gradients are for atoms at rest. Vzz is the tensor's principal value of largest size. A coupling is the size of eQVzz/h, for the isotope's tabulated quadrupole moment Q (Stone, IAEA, INDC(NDS)-0833, 2021). A site's number counts its element's sites in the structure's order.", "The gradient at Pd is what is left of large parts that cancel. In our repeats of gradients over 0.3 × 10²¹ V/m² that passed our other checks, our DFT code's and VASP's sizes differed by over a quarter at 3 of 36 sites of Pd and 12 of 55 of Pt."], "caution": "Some of these results are doubtful; see the notes after them.", "values": {"sites": {"Pd": {"Vzz_1e21_V_per_m2": 3.74, "asymmetry": 0.0, "Vzz_axis": "along c", "isotope": "105Pd", "quadrupole_coupling_size_MHz": 59.7, "highest_NQR_line_MHz": 17.9}, "Ag": {"Vzz_1e21_V_per_m2": 2.36, "asymmetry": 0.0}, "Cd1": {"Vzz_1e21_V_per_m2": -3.32, "asymmetry": 0.0}, "Cd2": {"Vzz_1e21_V_per_m2": -1.79, "asymmetry": 0.0}}}, "structure": {"cell": {"a": 3.055, "c": 11.281}, "sites": [["Pd", "2g", 0, 0, 0.3392], ["Ag", "1a", 0, 0, 0], ["Cd", "1d", 0.5, 0.5, 0.5], ["Cd", "2h", 0.5, 0.5, 0.1788]], "relaxed_in": "r²SCAN", "starting_structure": "a calculated one from the Alexandria database"}, "ground_state": {"method": "r²SCAN", "program": "our DFT code", "energy_above_hull_meV_per_atom": 4, "magnetic_order": "none"}, "notes_on_the_results": {"notes": ["By Löwdin's projections, Pd's d orbitals hold 9.62 electrons, and dxy + dx²−y² − (dxz + dyz)/2 − dz² is −0.02, with z along the axis of Vzz. These counts move charge from anions to cations, so they compare only between sites with like neighbours, and to about 0.03 electron. A positive imbalance makes Vzz more positive, but uneven p orbitals, which aren't counted, often outweigh it.", "At Ag, Cd1 and Cd2, a coarser mesh of k-points may change the gradient by up to a quarter, or by 0.04 × 10²¹ V/m² where it is small."]}, "run_times": {"this_property": ["Our DFT code, r²SCAN single point with electric field gradients (6 atoms, 3,610 k-points): 11 s on 16 vCPUs (Intel Xeon).", "Our DFT code, r²SCAN single point with electric field gradients (6 atoms, 1,800 k-points): 38 s on 4 vCPUs (Intel Xeon).", "Our DFT code, r²SCAN single point (6 atoms, 768 k-points): 32 s on 4 vCPUs (Intel Xeon).", "Together these used 7.6 vCPU-minutes."]}}